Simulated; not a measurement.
{"formula": "YRhGe", "space_group": "Pnma", "property": "electron–phonon coupling and superconductivity", "method": {"name": "Harmonic phonons and their coupling to the electrons by linear response in r²SCAN, without spin–orbit coupling, and then the isotropic Eliashberg equations, with an assumed μ* of 0.13, the conventional value (arXiv:cond-mat/9604124), which we take at the phonons' root mean square energy", "program": "dft", "known_error": "In our tests on 39 superconductors it gave 0.3 to 5.5 times the measured transition temperature, and typically 1.3 times, on 20 its λ was typically 1.5 times the value inferred from experiment, and a few metals that hardly superconduct, or don't, got transitions of up to 12 K."}, "notes": ["The mesh of phonons stands for a supercell 11 Å wide. The electrons' smearing of 0.4 eV, with which the phonons were calculated, can hide a weak charge-density wave. For the sums over the Fermi surface, the phonons and their coupling were interpolated onto a much denser mesh.", "With an eighth of the points on the mesh for the Fermi surface, λ comes out within 1%, and the transition within 0.1 K. The full mesh's density of states is within 3% of the converged one. The phonons' own mesh wasn't refined. At q = (0, 0, 0.5), q = (0, 0.5, 0.5), q = (0.5, 0, 0.5) and q = (0.5, 0.5, 0.5) in the reciprocal axes of the cell that is given, where a distortion would double the primitive cell, the phonons are merely interpolated, so an instability there could be missed.", "A transition temperature of zero means that none was found down to 0.1 K.", "Our own script gets the gap at 0 K, which is Δ and not 2Δ, from the isotropic transition by Mitrović's fit, the coherence length from that gap, and the penetration depth from λ and the plasma energy, as means over directions for a crystal without defects."], "caution": "Some of these results are doubtful; see the notes after them.", "values": {"electron_phonon_coupling_lambda": 0.38, "lambda_by_the_element_that_moves": {"Y": 0.13, "Rh": 0.14, "Ge": 0.11}, "three_lowest_branches_share_of_lambda_percent": 22, "most_strongly_coupled_share_of_the_zone_that_gives_half_of_lambda_percent": 44, "superconducting_temperature_K": 0.18, "superconducting_temperature_at_other_mu_star_K": {"0.10": 0.47, "0.16": 0}, "superconducting_temperature_anisotropic_K": 0.21, "superconducting_temperature_by_mcmillans_formula_K": 0.2, "superconducting_temperature_by_allen_and_dynes_formula_K": 0.21, "superconducting_gap_meV": 0.027, "london_penetration_depth_nm": 77, "coherence_length_nm": 2300, "sommerfeld_coefficient_with_phonon_enhancement_mJ_per_K2_per_mol_of_formula_units": 3.8, "states_of_both_spins_at_fermi_level_per_eV_per_atom": 0.39, "plasma_energy_eV": 3.0, "root_mean_square_fermi_speed_1e6_m_per_s": 0.41, "coupling_weighted_logarithmic_mean_phonon_energy_meV": 14, "coupling_weighted_root_mean_square_phonon_energy_meV": 16, "lambda_times_mean_square_phonon_energy_meV2": 100, "phonon_energy_below_which_half_of_lambda_lies_meV": 14, "highest_phonon_energy_meV": 30}, "structure": {"cell": {"a": 6.93, "b": 4.294, "c": 7.541}, "sites": [["Y", "4c", 0.0024, 0.25, 0.1957], ["Rh", "4c", 0.1545, 0.25, 0.5679], ["Ge", "4c", 0.2901, 0.25, 0.896]], "relaxed_in": "r²SCAN", "starting_structure": "a calculated one from the Materials Project"}, "ground_state": {"method": "r²SCAN", "program": "dft", "energy_above_hull_meV_per_atom": 0, "magnetic_order": "none"}, "notes_on_the_results": {"notes": ["The anisotropic transition temperature is from equations that let the gap vary over the Fermi surface, and follow the density of states away from the Fermi level. At a quarter of that temperature, the middle 90% of the states at the Fermi level have gaps of 0.019 to 0.038 meV, a spread of 64% of their mean. With a transition under 1 K, that spread is unsure, and isn't among the values."]}, "run_times": {"this_property": ["r²SCAN single point (12 atoms, 54 k-points): 12 s on 4 vCPUs (Intel Xeon).", "r²SCAN single point (12 atoms, 400 k-points): 27 s on 16 vCPUs (Intel Xeon).", "r²SCAN relaxation (12 atoms, 168 k-points, 2 steps): 6 s on 16 vCPUs (AMD EPYC).", "r²SCAN DFPT electron–phonon coupling with its ground state, Boltzmann resistivity and Eliashberg equations (12 atoms, 216 k-points, 8-point q-mesh, 4,096-point fine k- and q-mesh): 65 min on 60 vCPUs (Intel Xeon).", "Together these used 65 vCPU-hours."]}}